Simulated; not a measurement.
{"formula": "La3CrAl3Ge2", "space_group": "P-62m", "property": "electric field gradients and quadrupole couplings", "method": {"name": "r²SCAN", "program": "dft", "known_error": "In our tests on 74 crystals, none a known magnet or with a U, 83 quadrupole couplings lay typically 10% from the measured ones, but small ones can be far off, and in four salts with nearly degenerate d orbitals Fe's Mössbauer splittings were mostly 1.6 to 3 times too large."}, "notes": ["The gradients are for atoms at rest. Vzz is the tensor's principal value of largest size. A coupling is the size of eQVzz/h, for the isotope's tabulated quadrupole moment Q (Stone, IAEA, INDC(NDS)-0833, 2021).", "The remaining notes are on the crystal's structure and ground state.", "r²SCAN puts the magnetic metals Cr, Fe and Co too low in energy beside many of their compounds, so one that has been made can seem unstable, most of all where that element is among its competing phases.", "r²SCAN can give a metal moments that are too large, or that the real one lacks, and can choose the wrong order."], "caution": "Some of these results are doubtful; see the notes after them.", "values": {"sites": {"La": {"Vzz_1e21_V_per_m2": 7.46, "asymmetry": 0.2, "isotope": "139La", "quadrupole_coupling_size_MHz": 37.1, "highest_NQR_line_MHz": 7.93}, "Cr": {"Vzz_1e21_V_per_m2": -2.13, "asymmetry": 0.0, "isotope": "53Cr", "quadrupole_coupling_size_MHz": 7.72, "highest_NQR_line_MHz": 3.86}, "Al": {"Vzz_1e21_V_per_m2": -2.81, "asymmetry": 0.23, "Vzz_axis": "along c", "isotope": "27Al", "quadrupole_coupling_size_MHz": 9.97, "highest_NQR_line_MHz": 2.96}, "Ge": {"Vzz_1e21_V_per_m2": -11.6, "asymmetry": 0.0, "isotope": "73Ge", "quadrupole_coupling_size_MHz": 55.0, "highest_NQR_line_MHz": 9.16}}}, "structure": {"cell": {"a": 7.286, "c": 4.481}, "sites": [["La", "3f", 0.4082, 0, 0], ["Cr", "1a", 0, 0, 0], ["Al", "3g", 0.7703, 0, 0.5], ["Ge", "2d", "1/3", "2/3", 0.5]], "relaxed_in": "r²SCAN", "starting_structure": "a calculated one from the Alexandria database"}, "ground_state": {"method": "r²SCAN", "program": "dft", "energy_above_hull_meV_per_atom": 44, "magnetic_order": "antiferromagnetic"}, "notes_on_the_results": {"notes": ["By Löwdin's projections, Al's p orbital along the axis of Vzz holds 0.89 electrons, and the two across it 0.65 each on average. These counts move charge from anions to cations, so they compare only between sites with like neighbours, and to about 0.03 electron. In our tests such counts followed large changes of a gradient, but not always those of about 10%.", "At La, Cr and Ge, a coarser mesh of k-points may change the gradient by up to a quarter, or by 0.04 × 10²¹ V/m² where it is small.", "The gradients are those of the magnetic state, whose order, uneven filling of the orbitals or slight distortion can give a site a gradient or an asymmetry that the structure's symmetry forbids. Where it makes a site's atoms differ, the largest is given. Vzz runs from −2.81 to −2.59 at Al. An NQR line leaves out the hyperfine field of that order, which would split it.", "The remaining notes are on the crystal's structure and ground state.", "In its magnetic order, a distortion shifts atoms by up to 0.04 Å, which is averaged out in the structure that is given."]}, "run_times": {"this_property": ["r²SCAN single point with electric field gradients, 2 runs (36 atoms, spin-polarised): 98 s (108 k-points) and 2.0 min (147 k-points) on 16 vCPUs (AMD EPYC).", "r²SCAN single point (36 atoms, 147 k-points, spin-polarised): 2.6 min on 16 vCPUs (AMD EPYC).", "Together these used 99 vCPU-minutes."]}}